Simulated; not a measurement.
{"formula": "YScIrO6", "space_group": "P-31c", "property": "orbital make-up of the electronic states", "method": {"name": "r²SCAN, with Löwdin's projections of the states", "program": "our DFT code", "known_error": "In our tests on 61 crystals, our DFT code and VASP agreed within 0.05 eV on a centre and 1 point on a share nine times in ten, but another choice of orbitals often changes a share by 10 to 60% of itself, and typically moves a centre by 0.1 eV, or by 0.3 for an early metal's d and 0.7 for a metal's p."}, "notes": ["Our DFT code projects the states on free atoms' orbitals, made orthogonal by Löwdin's method, and our own script averages over energy, so counts and shares are approximate.", "A shell's centre is the mean energy of the middle 80% of its filled states, over all its element's atoms, and its marks are the means around their 10% and 90% points. Its count includes its share of the bonds, so a formally empty shell has one too.", "What a shell has below the lowest energy that is counted, as in the 2s bands of N, O and F, is left out, so its count can be short.", "Energies are from the valence-band top, and states are counted down to −12 eV. A shell may have gaps between its marks, so its centre is a mean and needn't be a level. Weight in a distant band can pull a mark far out, and the centre too.", "The shares of the highest filled and the lowest empty state are means over any states that are degenerate with them. Those within 0.3 eV can differ, since a flatter band nearby can outweigh that state.", "The rest of the states lies in shells that aren't named, such as most elements' outer s, or in no orbital, as between the atoms. Most metals' empty p shells aren't projected on, so their neighbours' counts and shares take in part of that weight.", "The d shells of Y and Sc are wide enough to take in part of the neighbours' states, so their weight in the filled states can be too high.", "These states are calculated without spin–orbit coupling, which would split Ir 5d.", "The remaining notes are on the crystal's structure and ground state.", "With spin–orbit coupling a gap in r²SCAN is usually too narrow, so it needn't be nearer the real one than the gap without.", "The magnetic orders were compared without spin–orbit coupling, which is strong on Ir, and can change which is lowest.", "r²SCAN can choose the wrong magnetic order, or give one to a crystal that really has none."], "caution": "The crystal's structure or ground state is in some doubt; see the notes after the results.", "values": {"filled_shells": {"Y 4d": {"electrons_per_atom": 1.1, "centre_eV": -3.4, "lower_mark_eV": -6.2, "upper_mark_eV": -1.1}, "Sc 3d": {"electrons_per_atom": 1.2, "centre_eV": -3.32, "lower_mark_eV": -5.9, "upper_mark_eV": -1.4}, "Ir 5d": {"electrons_per_atom": 6.0, "centre_eV": -5.11, "lower_mark_eV": -6.5, "upper_mark_eV": -0.4}, "O 2p": {"electrons_per_atom": 4.9, "centre_eV": -2.9, "lower_mark_eV": -5.9, "upper_mark_eV": -1.0}}, "shares_within_0.3_eV_of_the_valence_band_top_percent": {"O 2p": 62, "Ir 5d": 33, "Y 4d": 1, "Sc 3d": 1, "the rest": 2}, "shares_within_0.3_eV_of_the_conduction_band_bottom_percent": {"Ir 5d": 51, "O 2p": 39, "Y 4d": 5, "Sc 3d": 2, "the rest": 3}, "shares_of_the_highest_filled_state_percent": {"O 2p": 64, "Ir 5d": 32, "Y 4d": 2, "Sc 3d": 1, "the rest": 2}, "shares_of_the_lowest_empty_state_percent": {"Ir 5d": 56, "O 2p": 31, "Y 4d": 9, "Sc 3d": 2, "the rest": 2}}, "structure": {"cell": {"a": 5.24, "c": 9.632}, "sites": [["Y", "2b", 0, 0, 0], ["Sc", "2c", "1/3", "2/3", 0.25], ["Ir", "2d", "2/3", "1/3", 0.25], ["O", "12i", 0.0241, 0.3661, 0.638]], "relaxed_in": "r²SCAN", "starting_structure": "a calculated one from the Alexandria database"}, "ground_state": {"method": "r²SCAN", "program": "our DFT code", "energy_above_hull_meV_per_atom": 29, "magnetic_order": "antiferromagnetic", "kind_of_order_is_decided_in_this_method": false}, "notes_on_the_results": {"notes": ["The remaining notes are on the crystal's structure and ground state.", "The magnetic order is undecided, since the states that were compared may fill their orbitals differently.", "The ground state's band edges weren't searched for again with spin–orbit coupling, so its gap with that may be too wide.", "Without a U, the gap in r²SCAN of a compound with moments on an open d shell can be several times too narrow."]}, "run_times": {"this_property": ["Our DFT code, r²SCAN single point with density of states (36 atoms, 72 k-points, 396-point k-mesh for the density of states, spin-polarised): 2.1 min on 16 vCPUs (AMD EPYC)."]}}